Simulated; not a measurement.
{"formula": "LaNb2Ru2", "space_group": "I4/mmm", "property": "optical response and colour of a metal", "method": {"name": "r²SCAN", "program": "dft", "known_error": "In our tests on 21 metals, its reflectance near 633 nm missed the measured one by 4 percentage points in the median, but by 19 to 28 in copper, TiN and AuAl₂, and in an earlier test by 38 in VN."}, "notes": ["The spectrum is that of independent particles, without local fields or spin–orbit coupling. The free electrons' damping isn't calculated, but taken as 0.1 eV. The transitions between bands are smeared by 0.1 eV, and their lifetimes, which would smooth peaks and dips, are left out.", "A reflectance is a flat surface's at normal incidence, and the colour is that of its mirror reflection in daylight. They and ε are means over polarisations. The film is free-standing and has that mean ε, and the sunlight is AM1.5G. The sphere is far smaller than the wavelength, and a value for a range is a mean over photon energy. The dip is the lowest clear local minimum from 390 to 750 nm, and its place is only rough.", "r²SCAN misplaces the f levels of La, so the transitions from or to them are unreliable.", "The lowest plasmon is taken as the first energy at which ε₁ rises through zero with an ε₂ under 2, or under 5 if that zero is sharp. The strongest peak of energy loss can lie far higher. Over 8 eV ε₁ often grazes zero, so the plasmon can be many eV wide, and another zero could have counted. Its energy hasn't been tested against measurement."], "values": {"unscreened_plasma_energy_of_free_electrons_eV": 3.86, "least_unscreened_plasma_energy_over_polarisations_eV": 3.25, "polarisation_of_plasmon_and_onset": "across c", "lowest_plasmon_eV": 13.07, "interband_onset_eV": null, "reflectance_percent": {"450 nm": 51, "550 nm": 53, "633 nm": 53, "650 nm": 53}, "permittivity_at_633_nm": {"ε1": 5.6, "ε2": 24}, "dip_in_reflectance": {"wavelength_nm": 460, "reflectance_percent": 51}, "interband_ε2": {"0.5 eV": 44, "0.75 eV": 35, "1 eV": 25, "1.25 eV": 24, "1.5 eV": 25, "2 eV": 23, "3 eV": 23, "5 eV": 13}, "colour_CIELAB": {"L*": 78, "a*": 1, "b*": 1, "C*": 1}, "sunlight_absorbed_by_an_opaque_piece_percent": 44, "daylight_through_a_10_nm_film_percent": 20, "width_of_hyperbolic_range_eV": 0.0, "absorption_of_a_small_sphere_in_water_um2_per_um3": {"400 to 700 nm": 9.8, "700 to 1350 nm": 5.0}, "mean_interband_ε2_from_800_to_2500_nm": 29}, "structure": {"cell": {"a": 4.423, "c": 10.657}, "sites": [["La", "2a", 0, 0, 0], ["Nb", "4d", 0, 0.5, 0.25], ["Ru", "4e", 0, 0, 0.3746]], "relaxed_in": "r²SCAN", "starting_structure": "a calculated one from the Open Quantum Materials Database"}, "ground_state": {"method": "r²SCAN", "program": "dft", "energy_above_hull_meV_per_atom": 59, "magnetic_order": "none"}, "notes_on_the_results": {"notes": ["The free electrons' plasma energy is 3.86 eV (4.1 across c and 3.2 along c). The plasmon is given for light polarised across c, where the crystal conducts best. That polarisation's ε₁ first rises through zero at 1.13 eV, but with an ε₂ of 22 that is too damped to count as a plasmon. The lowest zero that is sharp, or has little loss, is the plasmon at 13.07 eV.", "For light polarised across c, the ε₂ of the transitions between bands is already over 1 at 0.3 eV, the lowest energy that is looked at, so no onset is given. A clear window, in which it stays under 1 just above the plasmon, is looked for only where the plasmon lies under 5 eV.", "At 633 nm, by axis, ε is 10 + 20i across c and −3.0 + 32i along c. Depending on the polarisation, it reflects 49% across c and 63% along c, a contrast of 14 points.", "The absorption of a small sphere of it in water has no strong, clear peak between 0.5 and 5 eV, but rises to 39 μm² per μm³ by 5 eV. The sphere's plasmon needs ε₁ near −3.5 and a small ε₂.", "From 0.54 eV to 1.13 eV, ε₁ is negative for one polarisation and positive for another, and that is the widest of several such stretches. But to count as hyperbolic it has to be larger in size than ε₂ in both, and no such range is 0.05 eV wide. Within that stretch it comes nearest at 0.68 eV, where ε is −29 + 37i across c and 13 + 47i along c."]}, "run_times": {"this_property": ["r²SCAN single point with independent-particle optics (5 atoms, 576 k-points, 99 bands, k·p interpolation between the k-points): 62 s on 4 vCPUs (AMD EPYC)."]}}